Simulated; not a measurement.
{"formula": "Na4Au2BiP", "space_group": "Amm2", "property": "refractive index and optical absorption", "method": {"name": "r²SCAN with spin–orbit coupling, by independent particles, with the shift that would give HSE06's gap without the coupling, and without excitons, local fields or phonons", "program": "dft", "known_error": "In our tests it missed 15 measured gaps of compounds of Tl, Pb or Bi by 0.4 eV on average, mostly too low, and eight refractive indices were 4% too high."}, "notes": ["Each transition is smeared by 0.1 eV, which limits how well an onset is placed.", "The remaining notes are on the crystal's structure and ground state.", "The ground state's two gaps alone don't show whether spin–orbit coupling has inverted the bands.", "Without spin–orbit coupling, the gap in r²SCAN of a compound of Pb, Bi or Po can be far wider than the real one, as it is in PbTe and Bi₂Te₃.", "With spin–orbit coupling a gap in r²SCAN is usually too narrow, unless the bands are inverted, so it needn't be nearer the real one than the gap without."], "caution": "Some of these results are doubtful; see the notes after them.", "structure": {"cell": {"a": 5.776, "b": 9.06, "c": 7.382}, "sites": [["Na", "4d", 0, 0.1745, 0], ["Na", "4e", 0.5, 0.1866, 0.3028], ["Au", "4c", 0.2499, 0, 0.6931], ["Bi", "2a", 0, 0, 0.371], ["P", "2b", 0.5, 0, 0.9512]], "relaxed_in": "r²SCAN", "starting_structure": "a calculated one from the Open Quantum Materials Database"}, "values": {"refractive_index_at_long_wavelengths": 3.84, "electronic_permittivity": 14.8, "refractive_index_at_589_nm": 3.46, "refractive_index_at_589_nm_by_polarisation": {"along a": 2.58, "along b": 3.25, "along c": 4.46}, "birefringence_at_long_wavelengths": 1.887, "birefringence_at_589_nm": 1.879, "abbe_number": null, "onset_of_direct_absorption_at_1_per_μm_eV": 0.64, "onset_above_band_gap_eV": 0.15, "onset_of_direct_absorption_at_10_per_μm_eV": 1.03, "direct_absorption_at_589_nm_per_μm": 31, "efficiency_of_an_ideal_solar_cell_0.5_μm_thick_by_direct_absorption_percent": 13.3}, "ground_state": {"method": "r²SCAN", "program": "dft", "energy_above_hull_meV_per_atom": 18, "magnetic_order": "none"}, "notes_on_the_results": {"notes": ["Every transition is moved up by 0.17 eV, which without the coupling would make the least direct gap 0.73 eV, as in HSE06. The coupling narrows r²SCAN's least direct gap by 0.21 eV, to 0.34 eV, which the shift makes 0.51 eV. It narrows r²SCAN's band gap by 0.24 eV, and the same change turns the 0.73 eV in HSE06 into 0.49 eV.", "Some polarisation reaches 1 per μm at 0.57 eV, and at 1.06 eV all of them do, a spread of 0.49 eV. By axis, it is first reached at 0.59 eV along a, 0.57 eV along b and 1.06 eV along c.", "Up to 8 eV, the mean ε₂, smoothed by 0.1 eV, has peaks of 16 at 1.2 eV and 13 at 3.0 eV.", "Light of 589 nm lies above the direct gap, so the index there is the real part of a complex one, which we haven't tested and which can change fast with the wavelength. The mean index doesn't rise from 656 nm to 486, where it is 3.44 and 3.29, so it has no Abbe number.", "Sunlight (AM1.5G) offers 66.8 mA/cm² above the band gap of 0.49 eV, of which a film 500 nm thick on a mirror, with no reflection at its front, absorbs 62.0. With only the radiative loss of a perfect absorber with that gap, a film's efficiency would be 13.3%.", "Without the coupling, by the same functional and shift, absorption would reach 1 per μm at 0.95 eV, which is 0.22 eV above its band gap of 0.73 eV; the spread between polarisations would be 0.61 eV; at 589 nm the absorption would be 23 per μm and the index 3.61; a film's efficiency would be 21.6%.", "The coupling could be strong enough here to have inverted the bands, which this crystal's symmetry wouldn't show. If it has, this isn't an ordinary insulator's spectrum."]}, "run_times": {"this_property": ["r²SCAN single point (8 atoms, 48 k-points): 11 s on 4 vCPUs (Intel Xeon).", "HSE06 single point with band energies (8 atoms, 105 k-points, bands at 6 k-points): 21 s on 16 vCPUs (Intel Xeon).", "r²SCAN+SOC single point with band energies (8 atoms, 105 k-points, with a search for the band edges over many further k-points): 22 s on 16 vCPUs (Intel Xeon).", "r²SCAN+SOC ground state and band symmetries (8 atoms, 6×6×6 k-mesh): 74 s on 16 vCPUs (Intel Xeon).", "r²SCAN+SOC single point with independent-particle optics (8 atoms, 216 k-points, 5,832-point k-mesh for the optics, 166 bands): 13 min on 16 vCPUs (Intel Xeon).", "r²SCAN single point with independent-particle optics (8 atoms, 216 k-points, 5,832-point k-mesh for the optics, 83 bands): 83 s on 16 vCPUs (Intel Xeon).", "r²SCAN single point with independent-particle optics (8 atoms, 160 k-points, 80-point k-mesh for the optics, 83 bands, k·p interpolation between the k-points): 66 s on 4 vCPUs (Intel Xeon).", "Together these used 4.3 vCPU-hours."]}}